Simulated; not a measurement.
{"formula": "MgSn2O5", "space_group": "Cmcm", "property": "point defect", "of": {"defect": "Mg vacancy"}, "method": {"name": "r²SCAN supercell at one k-point, searched from several starting structures in PBEsol, corrected for its size, and set against HSE06's band edges", "program": "VASP 6.6.1, with our DFT code for the band edges and the permittivity, and pydefect 0.10.1 for the correction", "known_error": "This sort of defect wasn't checked systematically, but donors' levels deeper than 0.1 eV were 0.4 eV from measured ones on average, and anion vacancies' 0.6 eV, and localised holes were up to 0.8 eV too deep; formation energies were 0.5 eV off for Schottky and Frenkel pairs, nearly all in halides, and a like calculation of neutral oxygen vacancies was 0.8 eV off."}, "notes": ["Charges from +4 to −2 were calculated, in a supercell of 80 atoms whose images lie 10.2 Å apart. There, at one mean-value k-point, away from Γ, VASP relaxed 54 defect structures with PBEsol, and then, with r²SCAN, the best at each charge that the defect held. A relaxation stops, often at its first step in the second functional, once it is predicted to gain under 4 meV more in the first or 8 meV in the second, and that gain is counted. One that runs out of steps may have up to 50 meV left. The size correction (after Kumagai and Oba) uses a static permittivity of 8.1 to 10.8 by axis.", "At a charge of 0 or above, the vacancy's holes can bond the anions around it in many ways. So further starting structures brought those anions together, or moved one towards the empty site. The most promising new structures, if any, were also relaxed in r²SCAN, and count where it finds them clearly lower. A still lower one isn't ruled out.", "The remaining notes are on the crystal's structure and ground state.", "The gap in r²SCAN is typically 20 to 30% too narrow, by our tests."], "caution": "Some of these results are doubtful; see the notes after them.", "values": {"host_band_gap_eV": 3.6, "stable_charges": null, "transition_levels": [{"charges": "+3/+2", "above_valence_band_eV": null, "below_conduction_band_eV": null}, {"charges": "+2/+1", "above_valence_band_eV": null, "below_conduction_band_eV": null}, {"charges": "+1/0", "above_valence_band_eV": 1.57, "below_conduction_band_eV": 2.03}, {"charges": "0/-1", "above_valence_band_eV": null, "below_conduction_band_eV": null}, {"charges": "-1/-2", "above_valence_band_eV": 2.63, "below_conduction_band_eV": 0.97, "kind": "hole localised at the defect"}], "formation_energy_with_fermi_level_at_valence_band_top_eV": {"+3": 2.21, "+2": null, "+1": 2.53, "0": 4.1, "-1": 5.68, "-2": 8.32}, "formation_energy_with_fermi_level_in_mid_gap_eV": 3.88, "growth_for_these_energies": {"favours_the_defect": "most", "chemical_potentials_from_elements_at_0_K_eV": {"Mg": -4.88}, "in_equilibrium_with": ["the phases into which the crystal would decompose, in its place", "O₂ gas at 1000 K and 1 bar", "solid SnO₂ from the Materials Project", "solid Mg₂SnO₄ from Alexandria"]}, "opposite_growth": {"chemical_potentials_from_elements_at_0_K_eV": {"Mg": -3.18}, "in_equilibrium_with": ["the phases into which the crystal would decompose, in its place", "elemental Sn", "solid SnO₂ from the Materials Project", "solid Mg₂SnO₄ from Alexandria"], "adds_to_formation_energy_eV": 1.7}, "unpaired_electrons": {"+3": 1, "+2": 0, "+1": 1, "0": 0, "-1": 1, "-2": 0}, "capture_of_a_carrier": {"charge_before": 1, "captures": "electron", "zero_phonon_line_eV": 2.03, "relaxation_energy_eV": 1.4, "mean_phonon_energy_meV": 100, "huang_rhys_factor": 14.1, "classical_barrier_to_nonradiative_capture_eV": 0.07, "emission_peak_if_radiative_eV": null, "emission_width_at_300_K_eV": null}}, "structure": {"cell": {"a": 3.941, "b": 10.319, "c": 10.214}, "sites": [["Mg", "4c", 0, 0.1877, 0.25], ["Sn", "8f", 0, 0.1356, 0.5666], ["O", "4c", 0, 0.7745, 0.25], ["O", "8f", 0, 0.0516, 0.1151], ["O", "8f", 0, 0.3059, 0.0642]], "relaxed_in": "r²SCAN", "starting_structure": "a calculated one from the Materials Project"}, "ground_state": {"method": "r²SCAN", "program": "our DFT code", "energy_above_hull_meV_per_atom": 57, "magnetic_order": "none"}, "notes_on_the_results": {"notes": ["Aligned by the mean electrostatic potential, HSE06's valence-band top lies 0.76 eV below r²SCAN's, and its conduction-band bottom 0.21 eV above r²SCAN's, whose gap is 2.62 eV with the supercell's settings. These values leave out spin–orbit coupling, which hardly changes the ground state's gap. Unless it is said below, a deep level stays put while those edges move, so its depth changes by that edge's shift.", "The level (0/−1) isn't settled, since if the localised hole comes out too deep, it comes out too near the valence band. The crossing (0/−2) doesn't depend on that, and lies 2.11 eV above the valence-band top. At the level (−1/−2) the hole is localised on a pair of O that were 2.62 Å apart. Its energy is taken from the orbital that it empties, in the distorted cell with that orbital filled, since r²SCAN would spread it out, and moves with the valence-band top from r²SCAN to HSE06.", "At a charge of −2, its 6 nearest O (at first 1.97 to 2.26 Å away) move by up to 0.3 Å outwards. At a charge of 0, its 6 nearest O (at first 1.97 to 2.26 Å away) move by up to 0.3 Å outwards and 0.1 Å inwards, and two O have formed a bond of 1.50 Å. At a charge of +1, with one unpaired electron and 95% of the atoms' spin on two O, its 6 nearest O (at first 1.97 to 2.26 Å away) move by up to 0.2 Å outwards and 0.2 Å inwards, and two O have formed a bond of 1.33 Å. At a charge of +3, with one unpaired electron and 56% of the atoms' spin on two O, one O atom nearby moves 3.4 Å, into the empty site, and then has 2 O at 1.40 Å. At a charge of −1 the defect has the localised hole. It is shared by two O, which close from 2.62 to 2.37 Å and hold 58% and 26% of its orbital.", "These energies put the crystal 57 meV per atom above its competing phases of other formulas, so it is taken as level with them, which narrows the chemical potentials' range or fixes them.", "At a charge of +1 the defect can capture an electron from the conduction-band bottom, which frees 2.03 eV. The atoms then move, by 2.2 amu^½ Å in mass-weighted distance, and give 1.40 eV to phonons, so the emission peaks at 0.63 eV. Of that relaxation, 0.34 eV is the correction for the cell's size, mostly for the ions' polarisation beyond it. The motion and its forces are only those within the cell. By the forces that set off that motion, the phonons' mean energy is 100 meV, and so the Huang–Rhys factor is 14. That makes the band 0.88 eV wide at half its height in the cold, and 0.90 eV at 300 K. The two states' parabolas cross 0.07 eV up, which is the classical barrier to capture without light. Any error in HSE06's gap passes into these energies. Stiff modes rule the phonons' mean energy, so the Huang–Rhys factor is a lower bound. By these energies so much of what the capture frees goes to phonons that it would hardly give light, so its peak and width are only for information. In our tests in GaN, this method's emission peaks were 0.15 to 0.9 eV too low.", "The closed shell at a charge of +2 came out unstable beside a stable open one, from whose structure it wasn't started. So a lower form or spin of it may have been missed, and its energy and levels aren't settled. With the Fermi level at the valence-band top, Sn on Mg's site and a distant vacancy of Sn together cost 1.2 eV less, so there this vacancy may turn into such a pair. By this method a hole also traps itself in the perfect crystal, by 0.78 eV, so no more than the rest of its depth binds it to the defect.", "These numbers aren't settled, and are only for information. The charges that came out stable are +3, +1, 0, −1 and −2. With the Fermi level at the valence-band top, the formation energy came out at 2.54 eV at a charge of +2. Counted from the valence-band top, the runs put the level (+3/+1) at 0.16 eV and the level (0/−1) at 1.58 eV.", "With the Fermi level at the valence-band top, the formation energy is 3.73 eV at a charge of +4. By these runs that charge is never stable, and in a larger cell the defect may not keep it.", "O₂ is taken as no richer than at 1000 K and 1 bar, and all else is at 0 K. No growth is in equilibrium with so unstable a crystal. Its own atoms' chemical potentials are on average 0.06 eV higher than those that are used, and one element's may be many times that, which would shift the formation energies, but not the levels.", "The charge 0 is stable by only 0.01 eV, which is within this method's error, so it may not be stable at all. Its structure at a charge of +2 isn't described here, and may differ by bonds that are broken or made. Only the nearest neighbours are listed, so longer bonds may be left out. HSE06 often makes so wide a gap too narrow, by a few tenths of an eV or, in the widest, by over 2 eV, so levels may lie further from one edge or both than is given, and one just inside the true gap may be missed. The edges' error also passes into the formation energies of charged states, and of those with a shallow or localised carrier."]}, "run_times": {"this_property": ["Our DFT code, r²SCAN single point (16 atoms, 48 k-points): 13 s on 4 vCPUs (Intel Xeon Platinum 8488C).", "Our DFT code, HSE06 single point with band energies (16 atoms, 81 k-points, bands at 3 k-points): 86 s on 16 vCPUs (AMD EPYC).", "Our DFT code, r²SCAN single point with band energies (16 atoms, 96 k-points, bands at 4 k-points): 8 s on 4 vCPUs (Intel Xeon 6975P-C).", "Our DFT code, r²SCAN DFPT Γ-point phonons, permittivity and Born charges with their ground state (16 atoms, 80 k-points, further k-points of its own for the field's response): 88 s on 4 vCPUs (Intel Xeon 6975P-C).", "pydefect, finite-size charge corrections, 62 runs: 2 to 4 s each on 4 vCPUs (AMD EPYC), summing to 2.8 min.", "Its runs, timed or not, include those on the perfect crystal, and any on an element, but not those behind its hull of competing phases."]}}